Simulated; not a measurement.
{"formula": "CdS2", "space_group": "Pa-3", "property": "point defect", "of": {"defect": "interstitial H"}, "method": {"name": "HSE06 supercell at one k-point, with the atoms held where r²SCAN left them after a search in PBEsol, and corrected for its size", "program": "VASP 6.6.1, with our DFT code for the band gap and the permittivities, and pydefect 0.10.1 for the correction"}, "notes": ["Charges from +1 to −1 were calculated, in a supercell of 48 atoms whose images lie 11.0 Å apart. There, at one mean-value k-point, away from Γ, VASP relaxed ten defect structures with PBEsol, and then, with r²SCAN, the best at each charge that the defect held. A relaxation stops, often at its first step in the second functional, once it is predicted to gain under 4 meV more in the first or 8 meV in the second, and that gain is counted. One that runs out of steps may have up to 50 meV left. The size correction (after Kumagai and Oba) uses a static permittivity of 13.0.", "Only the nearest neighbours are listed, so longer bonds may be left out.", "The remaining notes are on the crystal's structure and ground state.", "The gap in r²SCAN is typically 20 to 30% too narrow, by our tests."], "values": {"host_band_gap_eV": 2.2, "stable_charges": [1, -1], "transition_levels": [{"charges": "+1/-1", "above_valence_band_eV": 0.57, "below_conduction_band_eV": 1.63}]}, "structure": {"cell": {"a": 6.346}, "sites": [["Cd", "4a", 0, 0, 0], ["S", "8c", 0.4054, 0.4054, 0.4054]], "relaxed_in": "r²SCAN", "starting_structure": "a calculated one from the Materials Project"}, "ground_state": {"method": "r²SCAN", "program": "our DFT code", "energy_above_hull_meV_per_atom": 51, "magnetic_order": "none"}, "notes_on_the_results": {"notes": ["VASP then ran HSE06 on two of the defect's structures and on the perfect cell, with the atoms held. Those are the states that were stable in r²SCAN or might become so, and the hybrid hasn't tested any other charge. The valence-band top is the perfect cell's highest level, moved by r²SCAN's step from its k-point to the true top, and the gap of 2.2 eV is HSE06's by our DFT code.", "As the Fermi level rises through the gap, the defect's charge goes from +1 to −1. (+1/−1) lies 0.57 eV above the valence-band top and 1.63 eV below the conduction-band bottom. It takes more than one electron at once (negative U), and there the charge 0 lies 0.51 eV higher by a hydrogen-like estimate.", "Counting from the valence-band top, the study from r²SCAN's energies, in the same gap, has (+1/−1) at 0.52 eV.", "At a charge of +1, it has 1 S at 1.34 Å. At a charge of −1, it has 1 S at 1.34 Å."], "on_the_method": {"known_error": "This sort of defect wasn't checked systematically, but donors' levels deeper than 0.1 eV were 0.3 eV from measured ones on average, and anion vacancies' 0.5 eV."}}, "run_times": {"this_property": ["Our DFT code, r²SCAN single point (12 atoms, 54 k-points): 6 s on 4 vCPUs (Intel Xeon).", "Our DFT code, HSE06 single point with band energies (12 atoms, 54 k-points, bands at 2 k-points): 40 s on 16 vCPUs (AMD EPYC).", "Our DFT code, r²SCAN single point with band energies (12 atoms, 5×5×5 k-mesh, bands at 4 k-points): 6 s on 4 vCPUs (AMD EPYC).", "Our DFT code, r²SCAN DFPT Γ-point phonons, permittivity and Born charges with their ground state (12 atoms, 54 k-points, further k-points of its own for the field's response): 17 s on 16 vCPUs (AMD EPYC).", "pydefect, finite-size charge corrections, 12 runs: 2 to 3 s each on 4 vCPUs (AMD EPYC), summing to 31 s.", "Its runs, timed or not, include those on the perfect crystal, and the semilocal search for the defect's structures."]}}